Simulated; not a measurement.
{"formula": "Cu3MgScSe4", "space_group": "P-43m", "property": "lattice thermal conductivity", "of": {"temperature_K": 600}, "method": {"name": "the phonons' Boltzmann equation with three-phonon, four-phonon and isotope scattering, and wave-like tunnelling between branches, on forces from r²SCAN", "program": "The DFT code, phono3py 4.13 and FourPhonon 1.3, with our own scripts for the force constants", "known_error": "In our tests near 300 K, some in PBEsol, crystals that were too anharmonic for this method or had imaginary modes came out at 0.3 to 4 times the measured value."}, "notes": ["The crystal is taken as perfectly ordered, and any mixing of its elements on one kind of site, as in a solid solution, would usually lower the conductivity, and greatly if their masses differ widely.", "Wavevectors q are in the reciprocal axes of the conventional cell.", "The remaining notes are on the crystal's structure and ground state.", "r²SCAN puts Cu's and Ag's filled d levels too high, so such a compound's gap is typically 0.6 to 1.1 eV too narrow, and can close."], "caution": "Some of these results are doubtful; see the notes after them.", "values": {"conductivity_W_per_m_K": null}, "structure": {"cell": {"a": 5.816}, "sites": [["Cu", "3c", 0, 0.5, 0.5], ["Mg", "1a", 0, 0, 0], ["Sc", "1b", 0.5, 0.5, 0.5], ["Se", "4e", 0.252, 0.252, 0.252]], "relaxed_in": "r²SCAN", "starting_structure": "a calculated one from the Alexandria database"}, "ground_state": {"method": "r²SCAN", "program": "dft", "energy_above_hull_meV_per_atom": 96, "magnetic_order": "none"}, "notes_on_the_results": {"notes": ["The conductivity isn't settled, since in displacements as large as thermal motion's at 600 K the cubic forces are 31.3% of the harmonic ones, and we trust force constants of the lattice at rest only up to 30%. The fitted force constants give no imaginary phonon.", "Its phonons' widths are on average 11.5% of their frequencies, where we trust this perturbation theory only up to 8%. Without four-phonon scattering, whose calculated rates are unsure once they are so high, the mean width would be 4.1%. The solution itself came to 1.11 W/(m K), as a mean over directions. That and the figures below may be far off, and count as no values. In our tests, crystals that were too anharmonic mostly came out at 0.4 to 0.9 times their measured conductivities, but CuI at 4 times. The force constants were fitted to the forces in 72 randomly displaced supercells, with Born charges found by perturbation theory with r²SCAN.", "The heat capacity is 1.87 MJ/(m³ K). In displacements as large as classical thermal motion's, the cubic forces are 31% of the harmonic ones. The strongest bonds set that figure, which says little of a loosely held atom. Over all the modes, most of which carry little heat, the phonons' widths are on average 11.5% of their frequencies, and would be 4.1% without four-phonon scattering. Four-phonon collisions make 24% of the scattering of those that carry the heat.", "Half of the heat is carried by phonons below 24 cm⁻¹, and nine tenths below 83, in a spectrum that reaches 352 and whose widest gap runs from 246 to 264. Half is carried by free paths of over 28 nm, in modes that hold 0.27% of the heat capacity. Half is carried by phonons that are faster than 2.0 km/s, and half by those that live longer than 11 ps. These medians follow whichever modes still carry the heat, so more scattering can raise them.", "By frequency, in steps of 20 cm⁻¹ from zero, the shares of the heat are 35, 33, 19, 3, 2, 1, 1, 1, 0 and 1%, with 4% above 200. By branch, counted from the lowest at each wavevector, the first 6 carry 30, 32, 25, 1, 1 and 2%, and the other 21 together 10%.", "These are the 8 modes with the largest shares of the heat on this mesh of 1,331 wavevectors, each with its number of equivalent wavevectors, its frequency, speed and lifetime, and their joint share: branch 3 at q = (1/11, 0, 0), ×6, 22 cm⁻¹, 4.2 km/s, 34 ps, 11.0%; branch 2 at q = (1/11, 1/11, 0), ×12, 17 cm⁻¹, 2.2 km/s, 63 ps, 9.9%; branch 1 at q = (1/11, 1/11, 0), ×12, 15 cm⁻¹, 2.0 km/s, 72 ps, 9.7%; branch 2 at q = (1/11, 0, 0), ×6, 11 cm⁻¹, 2.2 km/s, 50 ps, 4.4%; branch 1 at q = (1/11, 0, 0), ×6, 11 cm⁻¹, 2.2 km/s, 50 ps, 4.4%; branch 3 at q = (1/11, 1/11, 0), ×12, 31 cm⁻¹, 3.9 km/s, 7.1 ps, 3.5%; branch 1 at q = (1/11, 1/11, 1/11), ×8, 19 cm⁻¹, 2.0 km/s, 45 ps, 3.4%; branch 2 at q = (1/11, 1/11, 1/11), ×8, 19 cm⁻¹, 2.0 km/s, 45 ps, 3.4%. The modes nearest Γ also stand for the longer waves that the mesh misses, so their shares, and those of the lowest frequencies, depend on the mesh. The four-phonon rates are sampled at random, so the lifetime and share of a mode that is scattered mostly that way can be far off.", "It would be 32% higher without four-phonon scattering, the same with one isotope of each element, and the same by relaxation times, which treat every collision as resisting the flow. Tunnelling between modes gives 17% of it, or 0.19 W/(m K), which is left out of the shares of the heat above. Our own correction for the longest sound waves, which phono3py's mesh samples poorly, gives 15% of the conductivity. In grains of 100 nm, whose walls scatter every phonon, it is 0.80 W/(m K), or 72% as much. That includes 0.19 W/(m K) of tunnelling, which was calculated again with the walls' scattering added to the modes' widths. Of the heat in those grains, tunnelling aside, half is carried below 39 cm⁻¹ and nine tenths below 130, and the lowest three branches carry 79%. Tunnelling isn't calculated again for the mean values without four-phonon scattering and with one isotope of each element, but is held at 0.19 W/(m K).", "By the fitted force constants, the lowest optical mode at Γ is 62 cm⁻¹, with 71% of its kinetic energy on Cu and 29% on Se; and the lowest mode of the waves that double the cell, at R, is 36 cm⁻¹, with 54% of its kinetic energy on Cu and 46% on Se. Under 40 cm⁻¹ the fit can be off by tens of cm⁻¹, and can hide a weak instability. A mode can be low because its atoms are heavy, so these shares needn't show which atom is held most loosely.", "At 600 K its phonons are strongly damped. Heat then also shifts their frequencies, which is left out, and can change the value by a third or more.", "A separate calculation of its harmonic spectrum, by frozen waves, found no imaginary mode at its own wavevectors."]}, "run_times": {"this_property": ["Drawing of randomly displaced supercells: 1 s on 4 vCPUs (AMD EPYC).", "r²SCAN single point, 44 runs: from 8 s (45 atoms, 6 k-points) to 34 s (45 atoms, 9 k-points) on 16 vCPUs, summing to 15 min.", "r²SCAN single point, 32 runs: from 22 s (27 atoms, 9 k-points) to 70 s (27 atoms, 12 k-points) on 4 vCPUs (Intel Xeon), summing to 22 min.", "r²SCAN DFPT permittivity and Born charges with their ground state (9 atoms, 5×5×5 k-mesh, further k-points of its own for the field's response): 16 s on 16 vCPUs (Intel Xeon).", "phono3py and FourPhonon, phonon Boltzmann transport with three-phonon scattering and randomly sampled four-phonon processes, after a fit of force constants to given forces (9 atoms, 1,331 three-phonon q-points): 57 s on 16 vCPUs (AMD EPYC).", "Together these used 5.8 vCPU-hours."]}}